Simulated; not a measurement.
{"formula": "Y2(CN2)3", "space_group": "C2/m", "property": "point defect", "of": {"defect": "O on N's site", "site": ["N", "4i", 0.0118, 0, 0.2354]}, "method": {"name": "HSE06 supercell at one k-point, with the atoms held where r²SCAN left them after a search in PBEsol, and corrected for its size", "program": "VASP 6.6.1, with our DFT code for the band gap and the permittivities, and pydefect 0.10.1 for the correction", "known_error": "Twenty donors' levels were 0.13 eV from measured ones on average, but the eight deeper than 0.1 eV were 0.3 off and the worst 1.2."}, "notes": ["Only the nearest neighbours are listed, so longer bonds may be left out.", "The remaining notes are on the crystal's structure and ground state.", "The gap in r²SCAN is typically 20 to 30% too narrow, by our tests."], "caution": "Some of these results are doubtful; see the notes after them.", "structure": {"cell": {"a": 14.299, "b": 3.779, "c": 5.22, "beta": 95.95}, "sites": [["Y", "4i", 0.1342, 0, 0.5704], ["C", "2a", 0, 0, 0], ["C", "4i", 0.3284, 0, 0.9057], ["N", "4i", 0.0118, 0, 0.2354], ["N", "4i", 0.31, 0, 0.6682], ["N", "4i", 0.3434, 0, 0.1377]], "relaxed_in": "r²SCAN", "starting_structure": "a calculated one from the Materials Cloud three-dimensional crystals database, as copied in the data set Massive Atomic Diversity"}, "values": {"host_band_gap_eV": 3.57, "stable_charges": [1, -1], "transition_levels": [{"charges": "+1/-1", "above_valence_band_eV": 3.05, "below_conduction_band_eV": 0.52}]}, "ground_state": {"method": "r²SCAN", "program": "our DFT code", "energy_above_hull_meV_per_atom": 0, "magnetic_order": "none"}, "notes_on_the_results": {"notes": ["Charges from +1 to −1 were calculated, in a supercell of 66 atoms whose images lie 10.1 Å apart. There, at one mean-value k-point, away from Γ, VASP relaxed ten defect structures with PBEsol, and then, with r²SCAN, the best at each charge that the defect held. A relaxation stops, often at its first step in the second functional, once it is predicted to gain under 4 meV more in the first or 8 meV in the second, and that gain is counted. One that runs out of steps may have up to 50 meV left. The size correction (after Kumagai and Oba) uses a static permittivity of 7.9 to 15.9 by axis. Of three sites it is on the one that is lowest at a charge of +1, by 0.31 and 0.31 eV in PBEsol. Its other charges were started only there, and on another site its levels may differ.", "VASP then ran HSE06 on three of the defect's structures and on the perfect cell, with the atoms held. Those are the states that were stable in r²SCAN or might become so, and the hybrid hasn't tested any other charge. The valence-band top is the perfect cell's highest level, moved by r²SCAN's step from its k-point to the true top, and the gap of 3.6 eV is HSE06's by our DFT code.", "As the Fermi level rises through the gap, the defect's charge goes from +1 to −1. (+1/−1) lies 3.05 eV above the valence-band top and 0.52 eV below the conduction-band bottom. It takes more than one electron at once (negative U), and there the charge 0 lies 0.23 eV higher.", "Counting from the valence-band top, the study from r²SCAN's energies, in the same gap, has (+1/−1) at 2.91 eV.", "At a charge of +1, it has 1 C at 1.22 Å, where N had 1 C at 1.22 Å. At a charge of −1, it has 2 Y at 2.02 to 2.08 Å and 1 C at 2.22 Å, where N had 1 C at 1.22 Å, and lies 0.6 Å off the site, and one C atom has moved 0.9 Å away from the defect's site.", "HSE06 often makes so wide a gap too narrow, by a few tenths of an eV or, in the widest, by over 2 eV, so levels may lie further from one edge or both than is given, and one just inside the true gap may be missed."]}, "run_times": {"this_property": ["Our DFT code, r²SCAN single point (11 atoms, 72 k-points): 6 s on 4 vCPUs (Intel Xeon).", "Our DFT code, HSE06 single point with band energies (11 atoms, 72 k-points, bands at 3 k-points): 37 s on 16 vCPUs (AMD EPYC).", "Our DFT code, r²SCAN single point with band energies (11 atoms, 162 k-points, bands at 4 k-points): 8 s on 4 vCPUs (AMD EPYC).", "Our DFT code, r²SCAN DFPT Γ-point phonons, permittivity and Born charges with their ground state (11 atoms, 135 k-points, further k-points of its own for the field's response): 19 s on 16 vCPUs (AMD EPYC).", "pydefect, finite-size charge corrections, 11 runs: 2 to 3 s each on 4 vCPUs, summing to 24 s.", "Its runs, timed or not, include those on the perfect crystal, and the semilocal search for the defect's structures."]}}